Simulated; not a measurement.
{"formula": "RuOsTe4", "space_group": "P2/m", "property": "orbital make-up of the electronic states", "method": {"name": "r²SCAN, with Löwdin's projections of the states", "program": "our DFT code", "known_error": "In our tests on 61 crystals, our DFT code and VASP agreed within 0.05 eV on a centre and 1 point on a share nine times in ten, but another choice of orbitals often changes a share by 10 to 60% of itself, and typically moves a centre by 0.1 eV, or by 0.3 for an early metal's d and 0.7 for a metal's p."}, "notes": ["Our DFT code projects the states on free atoms' orbitals, made orthogonal by Löwdin's method, and our own script averages over energy, so counts and shares are approximate.", "A shell's centre is the mean energy of the middle 80% of its filled states, over all its element's atoms, and its marks are the means around their 10% and 90% points. Its count includes its share of the bonds, so a formally empty shell has one too.", "Energies are from the valence-band top, and states are counted down to −12 eV, or −17 for Te 5s and Te 5p. A shell may have gaps between its marks, so its centre is a mean and needn't be a level. Weight in a distant band can pull a mark far out, and the centre too.", "The shares of the highest filled and the lowest empty state are means over any states that are degenerate with them. Those within 0.3 eV can differ, since a flatter band nearby can outweigh that state.", "The rest of the states lies in shells that aren't named, such as most elements' outer s, or in no orbital, as between the atoms. Most metals' empty p shells aren't projected on, so their neighbours' counts and shares take in part of that weight.", "These states are calculated without spin–orbit coupling, which would split Os 5d and Te 5p."], "caution": "The crystal's structure or ground state is in some doubt; see the notes after the results.", "values": {"filled_shells": {"Ru 4d": {"electrons_per_atom": 7.5, "centre_eV": -2.26, "lower_mark_eV": -4.9, "upper_mark_eV": -1.0}, "Os 5d": {"electrons_per_atom": 7.3, "centre_eV": -2.4, "lower_mark_eV": -5.2, "upper_mark_eV": -0.9}, "Te 5s": {"electrons_per_atom": 1.8, "centre_eV": -12.08, "lower_mark_eV": -13.5, "upper_mark_eV": -8.6}, "Te 5p": {"electrons_per_atom": 4.0, "centre_eV": -3.99, "lower_mark_eV": -6.5, "upper_mark_eV": -1.4}}, "shares_within_0.3_eV_of_the_valence_band_top_percent": {"Te 5p": 56, "Os 5d": 24, "Ru 4d": 14, "Te 5s": 1, "the rest": 5}, "shares_within_0.3_eV_of_the_conduction_band_bottom_percent": {"Ru 4d": 40, "Te 5p": 31, "Te 5s": 14, "Os 5d": 11, "the rest": 4}, "shares_of_the_highest_filled_state_percent": {"Te 5p": 67, "Os 5d": 23, "Ru 4d": 6, "the rest": 5}, "shares_of_the_lowest_empty_state_percent": {"Ru 4d": 57, "Te 5s": 19, "Os 5d": 17, "Te 5p": 5, "the rest": 2}}, "structure": {"cell": {"a": 5.328, "b": 4.056, "c": 6.439, "beta": 89.97}, "sites": [["Ru", "1a", 0, 0, 0], ["Os", "1h", 0.5, 0.5, 0.5], ["Te", "2m", 0.2213, 0, 0.633], ["Te", "2n", 0.2792, 0.5, 0.1329]], "relaxed_in": "r²SCAN", "starting_structure": "a calculated one from the Open Quantum Materials Database"}, "ground_state": {"method": "r²SCAN", "program": "our DFT code", "energy_above_hull_meV_per_atom": 0, "magnetic_order": "none"}, "notes_on_the_results": {"notes": ["The remaining notes are on the crystal's structure and ground state.", "Without spin–orbit coupling, a narrow gap in r²SCAN of a compound of Sb, Te, Hg or Tl can be too wide as well as too narrow."]}, "run_times": {"this_property": ["Our DFT code, r²SCAN single point with density of states (6 atoms, 210 k-points, 1,386-point k-mesh for the density of states): 16 s on 16 vCPUs (Intel Xeon)."]}}